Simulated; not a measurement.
{"formula": "AlAs", "space_group": "F-43m", "property": "point defect", "of": {"defect": "interstitial As"}, "method": {"name": "r²SCAN supercell at one k-point, searched from several starting structures in PBEsol, corrected for its size, and set against HSE06's band edges, with the energies of the states that are stable or nearly so from a larger supercell of 128 atoms", "program": "VASP 6.6.1, with our DFT code for the band edges and the permittivity, and pydefect 0.10.1 for the correction", "known_error": "This sort of defect wasn't checked systematically, but donors' levels deeper than 0.1 eV were 0.4 eV from measured ones on average, and anion vacancies' 0.6 eV, and localised holes were up to 0.8 eV too deep; formation energies were 0.5 eV off for Schottky and Frenkel pairs, nearly all in halides, and a like calculation of neutral oxygen vacancies was 0.8 eV off; those tests had no larger supercell."}, "notes": ["The remaining notes are on the crystal's structure and ground state.", "The gap in r²SCAN is typically 20 to 30% too narrow, by our tests."], "caution": "Some of these results are doubtful; see the notes after them.", "values": {"host_band_gap_eV": 2.09, "stable_charges": [3, 1, 0, -1], "further_charges_may_be_stable": true, "transition_levels": [{"charges": "+3/+1", "above_valence_band_eV": 0.17, "below_conduction_band_eV": 1.92}, {"charges": "+1/0", "above_valence_band_eV": null, "below_conduction_band_eV": null}, {"charges": "0/-1", "above_valence_band_eV": 1.15, "below_conduction_band_eV": 0.95, "kind": "hole localised at the defect"}], "formation_energy_with_fermi_level_at_valence_band_top_eV": {"+3": 2.28, "+2": 2.54, "+1": 2.62, "0": 3.59, "-1": 4.74}, "formation_energy_with_fermi_level_in_mid_gap_eV": 3.59, "growth_for_these_energies": {"favours_the_defect": "most", "chemical_potentials_from_elements_at_0_K_eV": {"As": 0.0}, "in_equilibrium_with": ["elemental As"]}, "opposite_growth": {"chemical_potentials_from_elements_at_0_K_eV": {"As": -1.25}, "in_equilibrium_with": ["elemental Al"], "adds_to_formation_energy_eV": 1.25}, "unpaired_electrons": {"+3": 0, "+1": 0, "0": 1, "-1": 0}}, "structure": {"cell": {"a": 5.678}, "sites": [["Al", "4a", 0, 0, 0], ["As", "4c", 0.25, 0.25, 0.25]], "relaxed_in": "r²SCAN", "starting_structure": "a measured one from the Crystallography Open Database"}, "ground_state": {"method": "r²SCAN", "program": "our DFT code", "energy_above_hull_meV_per_atom": 0, "magnetic_order": "none"}, "notes_on_the_results": {"notes": ["Charges from +3 to −3 were calculated, in a supercell of 54 atoms whose images lie 12.0 Å apart. There, at one mean-value k-point, away from Γ, VASP relaxed 27 defect structures with PBEsol, and then, with r²SCAN, the best at each charge that the defect held. A relaxation stops, often at its first step in the second functional, once it is predicted to gain under 4 meV more in the first or 8 meV in the second, and that gain is counted. One that runs out of steps may have up to 50 meV left. The size correction (after Kumagai and Oba) uses a static permittivity of 10.2.", "Aligned by the mean electrostatic potential, HSE06's valence-band top lies 0.24 eV below r²SCAN's, and its conduction-band bottom 0.05 eV above r²SCAN's, whose gap is 1.81 eV with the supercell's settings. Unless it is said below, a deep level stays put while those edges move, so its depth changes by that edge's shift.", "With r²SCAN, VASP also relaxed the states that are stable or nearly so in a larger supercell, of 128 atoms whose images lie 16.1 Å apart, and corrected them likewise. That changed their energies by −0.14 eV at +3, 0.00 eV at +2, +0.04 eV at +1, +0.11 eV at 0, +0.18 eV at 0 with the hole trapped and +0.02 eV at −1. The results include those changes, while the structures, the relaxation that follows a capture and any other state's energy are the first cell's. Counting from the valence-band top, the first cell alone gave (+3/+1) at 0.08 eV; (+1/0) unsettled at 0.83 eV; (0/−1) at 1.31 eV. A still larger cell might move (0/−1) and the formation energy by up to as much again, either way.", "The level (+3/+1) takes more than one electron at once, but there the charge +2 lies 0.09 eV higher, so near that a negative U isn't shown. The level (+1/0) isn't settled, since if the localised hole comes out too deep, it comes out too near the valence band. The crossing (+1/−1) doesn't depend on that, and lies 1.06 eV above the valence-band top. At the level (0/−1) the hole is localised on and around one As (one with 3 Al neighbours). Its energy is taken from the orbital that it empties, in the distorted cell with that orbital filled, since r²SCAN would spread it out, and moves with the valence-band top from r²SCAN to HSE06.", "At a charge of −1, it has 3 Al at 2.28 to 2.51 Å and 1 As at 2.50 Å, and one As atom has moved 1.3 Å away from it. At a charge of +1, it has 1 Al at 2.30 Å and 2 As at 2.41 to 2.60 Å, and one Al atom has moved 0.9 Å away from it. At a charge of +3, it has 4 Al at 2.64 to 2.67 Å and 6 As at 2.83 to 2.88 Å. At a charge of 0 the defect has the localised hole. 29% of its orbital is on one As, with 44% in all on three more As, up to 4.5 Å away. The first As's 3 bonds to Al, of 2.29 to 2.51 Å, lengthen by 0.05 Å.", "The following capture's numbers are only for information, and aren't settled, since the carrier is loosely trapped, and in GaN such a one's emission came out 0.8 eV too low. At a charge of 0 the defect can capture an electron from the conduction-band bottom, which frees 0.95 eV. The atoms then move, by 1.6 amu^½ Å in mass-weighted distance, and give 0.21 eV to phonons, so the emission peaks at 0.73 eV. Of that relaxation, 0.06 eV is the correction for the cell's size, mostly for the ions' polarisation beyond it. The motion and its forces are only those within the cell. By the forces that set off that motion, the phonons' mean energy is 38 meV, and so the Huang–Rhys factor is 5.6. That makes the band 0.21 eV wide at half its height in the cold, and 0.27 eV at 300 K. The two states' parabolas cross 0.64 eV up, which is the classical barrier to capture without light. Any error in HSE06's gap passes into these energies.", "That near the valence-band top, and at so high a charge, (+3/+1) may not lie in the gap at all, given the error of the correction for the cell's size.", "These numbers aren't settled, and are only for information. Counted from the valence-band top, the runs put the level (+1/0) at 0.97 eV.", "With the Fermi level at the valence-band top, the formation energy is 11.41 eV at a charge of −3. By these runs that charge is never stable, and in a larger cell the defect may not keep it.", "The size correction reaches 2.0 eV in the first supercell, so the energy at a charge of +3 is less sure. The level (+3/+1) lies inside r²SCAN's own valence band, and would leave the gap if it moved with that edge to HSE06's. In GaN, two holes that spread as far over their neighbours as this one still came out about 0.2 eV too deep in the larger supercell. The charge 0 is stable by only 0.09 eV, which is within this method's error, so it may not be stable at all. Only the nearest neighbours are listed, so longer bonds may be left out."]}, "run_times": {"this_property": ["Our DFT code, r²SCAN single point (2 atoms, 6×6×6 k-mesh): 4 s on 4 vCPUs (AMD EPYC).", "Our DFT code, HSE06 single point with band energies (2 atoms, 6×6×6 k-mesh, bands at 1 k-point): 5 s on 16 vCPUs (AMD EPYC).", "Our DFT code, r²SCAN single point with band energies (2 atoms, 7×7×7 k-mesh, bands at 4 k-points): 5 s on 4 vCPUs (AMD EPYC).", "Our DFT code, r²SCAN DFPT Γ-point phonons, permittivity and Born charges with their ground state (2 atoms, 7×7×7 k-mesh, 7×7×7 k-mesh for the density and further k-points of its own for the field's response): 6 s on 4 vCPUs (AMD EPYC).", "pydefect, finite-size charge corrections, 41 runs: 2 to 3 s each on 4 vCPUs (Intel Xeon), summing to 86 s.", "Its runs, timed or not, include those on the perfect crystal, and any on an element, but not those behind its hull of competing phases."]}}